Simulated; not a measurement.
{"material": "amorphous SiO₂/largely crystalline HfO₂ with an oxide layer of 50% Hg and 50% Zr", "family": "dipole layers between amorphous silica and largely crystalline hafnia", "design": {"dopant": "Zr", "codopant": "Hg", "share": 50}, "added_cations_1e14_per_cm2": {"Hg": 3.63, "Zr": 3.63}, "method": "Learned potentials made this structure. NEP89 quenched the two films, and PET-MAD relaxed them, and then, with every mass set to 25 u, melted the middle of the stack at 5000 K, held it at 3200 K for 4.5 ps, cooled it to 1400 K in 9 ps and then to 100 K, and relaxed it. r²SCAN at 500 eV (PAW, Γ point, dipole correction) then relaxed it for up to 12 steps, towards 0.12 eV/Å. Atoms tagged 0 stayed where the potentials put them, and those tagged 2 moved as one body. The undoped stacks' and crystalline oxides' values were calculated beforehand in the DFT code, with the same PAW files. A threshold shift is the vacuum step of a blank, which is the same stack with a layer of HfO₂, less this stack's.", "check_against_measurements": "This method missed its check: for six elements, differences between mean shifts were 0.32 V off, where 0.25 was allowed and predicting no change gives 0.44. That supports a large change's direction, and not its size. The other quantities are unchecked. No measured shift was compared for Hg. No measured shift was compared for Zr.", "limits": "There is no silicon channel, gate metal or fixed charge, and the layer was put at the interface by hand. The potentials have no explicit long-range electrostatics. PET-MAD's energies favour large dipoles more than r²SCAN's do, so it probably exaggerates differences between layers. The slab's free faces can set its gap. The melt's height is fixed by an assumed volume for each oxide, which the added thickness mostly repeats.", "note": "This is one small glass. Its step scatters from glass to glass by 0.6 to 1.2 V, depending on the layer, so only the mean of many is a prediction. A state's shares are as the DFT code divides it among the atoms, and another division would give other shares.", "zero_of_the_shifts": "The blank only adds HfO₂ to HfO₂, which should shift nothing, yet its vacuum step lies 0.26 ± 0.05 V from that of the stack with no layer, for an unknown cause. So the zero of these shifts is unsure by about that much, and those from the blank were mostly more negative than the measured ones.", "r2SCAN": {"vacuum_step_hafnia_less_silica_eV": -0.925, "slab_gap_eV": 2.933, "highest_filled_state_shares": {"Si": 0.0, "O": 0.95, "Hf": 0.04, "Zr": 0.0, "Hg": 0.0}, "lowest_empty_state_shares": {"Si": 0.02, "O": 0.49, "Hf": 0.01, "Zr": 0.04, "Hg": 0.44}, "threshold_shift_V": -1.167, "largest_force_left_eV_per_angstrom": 0.117, "dopants": {"Hg": {"effective_coordination_number": 2.35, "oxygen_bond_angstrom": 2.076, "share_of_its_oxygens_on_Si": 0.67, "share_of_its_oxygens_on_Hf": 0.22}, "Zr": {"effective_coordination_number": 4.67, "oxygen_bond_angstrom": 2.039, "share_of_its_oxygens_on_Si": 0.4, "share_of_its_oxygens_on_Hf": 0.4}}, "Si_O_Si_bridges": 41, "oxygens_on_one_Si": 14, "O_O_bonds": 0}, "structure_from_the_learned_potentials": {"cell_angstrom": [10.5, 10.5, 29.0], "elements": "Si O Si Si Si O O O O Si O O Si O O O O O Si O O Si O O Si Si O Si O Si O O O O Si O O Si O Si O O O Si Si O Si Si Si O Si O O O Si O O O O O O O O Si O O O O O Si O O O Hf Hf Hf Hf Hf Hf O Hf O Hf O O O O O Hf Hf O O O O Hf O O O Hf O O O O O Hf O O O O Hf Hf Hf Hf O O O O O O O O Hf O Hf O O O Hf O O O O Hf O O O O Hf O Hf O O Hf O O O Zr Zr O Hg O O O O Hg O O O O O Hg Zr Hg Zr", "tags": "11110110001110111110001100100110001001000111100100111100011001000011011112122121111121212221122221111212121121221211221111211221112211222222122211111111111111111111", "positions_angstrom": [[9.594, 8.176, 11.684], [9.62, 9.787, 11.654], [6.712, 7.799, 11.751], [2.675, 7.9, 9.3], [8.864, 7.868, 6.288], [9.947, 1.813, 11.777], [2.262, 7.595, 10.835], [5.533, 2.681, 6.625], [7.373, 4.471, 5.985], [2.384, 2.802, 8.841], [5.971, 9.013, 12.49], [9.272, 3.776, 10.171], [5.542, 5.04, 11.572], [10.433, 10.126, 8.516], [7.096, 6.328, 18.218], [8.673, 1.049, 9.725], [9.551, 7.714, 10.119], [3.252, 1.624, 9.578], [8.159, 7.4, 9.33], [9.747, 3.645, 5.337], [7.304, 3.575, 8.43], [9.928, 2.061, 5.717], [5.731, 6.575, 12.057], [10.269, 9.816, 15.226], [4.35, 5.27, 8.745], [6.373, 3.944, 7.136], [2.267, 2.233, 13.837], [0.784, 9.171, 7.504], [3.167, 4.187, 8.626], [1.943, 7.326, 12.416], [0.298, 4.147, 12.308], [6.188, 0.344, 5.607], [8.029, 0.079, 7.452], [1.421, 7.861, 8.19], [10.49, 3.188, 11.037], [2.064, 2.247, 7.378], [4.922, 0.519, 7.959], [5.886, 0.06, 12.071], [10.311, 8.581, 6.367], [8.949, 4.845, 6.118], [3.718, 6.763, 8.825], [0.331, 7.641, 12.534], [8.214, 7.596, 12.385], [8.52, 4.477, 8.969], [4.156, 0.296, 9.365], [1.906, 10.106, 6.821], [2.13, 1.106, 6.244], [8.908, 0.674, 11.274], [5.07, 1.144, 6.459], [5.334, 5.141, 7.477], [3.804, 4.989, 16.836], [3.326, 9.396, 9.291], [5.168, 0.232, 10.634], [7.871, 5.838, 9.52], [7.746, 10.481, 5.846], [3.649, 1.097, 5.661], [9.071, 6.394, 5.613], [5.285, 4.989, 9.999], [5.165, 7.818, 16.159], [9.815, 1.931, 7.346], [0.899, 1.515, 5.246], [1.854, 3.797, 19.88], [9.45, 4.824, 7.675], [9.256, 0.728, 8.285], [8.181, 7.773, 7.773], [7.981, 8.925, 5.406], [2.793, 8.233, 13.462], [7.435, 0.632, 11.938], [8.751, 1.072, 5.129], [10.44, 8.64, 16.298], [6.954, 8.132, 10.166], [1.181, 3.01, 9.941], [1.927, 6.347, 20.169], [7.035, 9.159, 23.442], [5.378, 7.683, 18.365], [8.785, 6.575, 22.343], [5.282, 1.323, 22.34], [3.533, 4.933, 19.786], [5.283, 6.572, 22.344], [3.436, 10.166, 15.376], [7.012, 4.953, 19.716], [7.062, 8.807, 18.158], [8.814, 2.365, 18.281], [0.059, 3.583, 18.135], [1.782, 10.454, 23.811], [8.847, 1.049, 20.206], [0.038, 5.166, 21.864], [3.43, 6.174, 17.983], [0.034, 9.162, 23.443], [1.783, 6.573, 22.347], [0.03, 10.416, 21.858], [1.735, 1.057, 20.161], [8.395, 2.592, 16.304], [3.531, 10.411, 21.856], [0.034, 3.91, 23.444], [7.034, 2.436, 22.052], [1.781, 2.76, 23.868], [4.581, 3.353, 14.674], [8.745, 7.549, 18.475], [5.232, 3.768, 19.978], [8.737, 6.284, 20.201], [8.785, 8.011, 23.87], [10.494, 1.087, 18.193], [5.283, 10.452, 23.813], [7.095, 10.149, 19.759], [0.034, 7.692, 22.052], [8.726, 3.792, 19.82], [5.223, 6.344, 20.066], [8.781, 10.452, 23.817], [3.514, 10.144, 19.727], [8.785, 1.324, 22.342], [3.534, 9.159, 23.441], [10.5, 10.277, 19.734], [1.783, 8.013, 23.871], [5.215, 0.871, 13.303], [6.923, 4.274, 11.979], [7.035, 10.409, 21.857], [3.533, 7.686, 22.055], [5.273, 9.043, 19.884], [5.375, 5.082, 16.557], [0.051, 6.394, 18.384], [5.324, 2.207, 18.62], [0.033, 2.444, 22.05], [1.683, 2.309, 18.385], [7.074, 1.104, 18.421], [7.034, 7.686, 22.053], [8.78, 5.202, 23.814], [1.753, 7.598, 18.507], [1.722, 9.035, 19.904], [7.678, 4.984, 14.765], [5.284, 2.76, 23.867], [3.53, 5.159, 21.861], [0.009, 4.885, 19.713], [6.902, 3.609, 18.088], [7.031, 5.16, 21.859], [3.532, 2.437, 22.053], [5.281, 5.201, 23.817], [3.532, 3.908, 23.444], [8.785, 2.76, 23.87], [1.781, 1.325, 22.339], [5.279, 0.997, 20.256], [5.284, 8.011, 23.867], [7.034, 3.908, 23.442], [1.783, 5.203, 23.823], [5.444, 1.943, 16.548], [0.044, 8.956, 17.959], [3.303, 8.298, 15.39], [3.718, 1.637, 15.492], [2.179, 5.834, 12.894], [6.846, 6.839, 15.364], [3.586, 3.721, 17.897], [9.136, 7.674, 16.354], [3.567, 1.105, 18.347], [8.86, 9.002, 19.92], [6.11, 2.668, 12.881], [2.08, 2.125, 16.431], [2.873, 5.224, 15.55], [4.258, 4.328, 12.228], [1.456, 7.907, 16.261], [3.506, 8.702, 18.094], [9.203, 4.64, 13.469], [2.913, 4.187, 13.707], [0.874, 0.844, 14.5], [6.674, 3.514, 16.022]]}, "structure_after_r2SCAN": {"cell_angstrom": [10.5, 10.5, 29.0], "elements": "Si O Si Si Si O O O O Si O O Si O O O O O Si O O Si O O Si Si O Si O Si O O O O Si O O Si O Si O O O Si Si O Si Si Si O Si O O O Si O O O O O O O O Si O O O O O Si O O O Hf Hf Hf Hf Hf Hf O Hf O Hf O O O O O Hf Hf O O O O Hf O O O Hf O O O O O Hf O O O O Hf Hf Hf Hf O O O O O O O O Hf O Hf O O O Hf O O O O Hf O O O O Hf O Hf O O Hf O O O Zr Zr O Hg O O O O Hg O O O O O Hg Zr Hg Zr", "tags": "11110110001110111110001100100110001001000111100100111100011001000011011112122121111121212221122221111212121121221211221111211221112211222222122211111111111111111111", "positions_angstrom": [[9.604, 8.257, 11.68], [9.704, 9.862, 11.629], [6.7, 7.904, 11.736], [2.685, 7.919, 9.274], [8.864, 7.868, 6.288], [9.961, 1.892, 11.781], [2.199, 7.674, 10.782], [5.533, 2.681, 6.625], [7.373, 4.471, 5.985], [2.384, 2.802, 8.841], [5.942, 9.104, 12.484], [9.273, 3.814, 10.17], [5.574, 5.136, 11.533], [10.433, 10.126, 8.516], [7.204, 6.683, 18.025], [8.702, 1.085, 9.724], [9.537, 7.769, 10.125], [3.233, 1.616, 9.58], [8.155, 7.431, 9.335], [9.747, 3.645, 5.337], [7.304, 3.575, 8.43], [9.928, 2.061, 5.717], [5.726, 6.673, 12.014], [10.378, 10.105, 15.026], [4.35, 5.27, 8.745], [6.373, 3.944, 7.136], [2.468, 2.372, 13.66], [0.784, 9.171, 7.504], [3.167, 4.187, 8.626], [1.936, 7.42, 12.366], [0.347, 4.226, 12.273], [6.188, 0.344, 5.607], [8.029, 0.079, 7.452], [1.421, 7.861, 8.19], [10.509, 3.256, 11.03], [2.064, 2.247, 7.378], [4.922, 0.519, 7.959], [5.915, 0.155, 12.066], [10.311, 8.581, 6.367], [8.949, 4.845, 6.118], [3.718, 6.763, 8.825], [0.316, 7.682, 12.538], [8.2, 7.745, 12.385], [8.512, 4.497, 8.969], [4.168, 0.311, 9.37], [1.906, 10.106, 6.821], [2.13, 1.106, 6.244], [8.954, 0.733, 11.277], [5.07, 1.144, 6.459], [5.334, 5.141, 7.477], [3.931, 5.342, 16.661], [3.366, 9.401, 9.281], [5.193, 0.307, 10.629], [7.882, 5.868, 9.523], [7.746, 10.481, 5.846], [3.649, 1.097, 5.661], [9.071, 6.394, 5.613], [5.339, 5.035, 9.962], [5.27, 8.166, 15.995], [9.815, 1.931, 7.346], [0.899, 1.515, 5.246], [1.962, 4.145, 19.665], [9.45, 4.824, 7.675], [9.256, 0.728, 8.285], [8.181, 7.773, 7.773], [7.981, 8.925, 5.406], [2.804, 8.372, 13.345], [7.483, 0.651, 11.932], [8.751, 1.072, 5.129], [10.533, 8.944, 16.109], [6.951, 8.194, 10.144], [1.173, 3.029, 9.916], [2.031, 6.692, 19.973], [7.146, 9.503, 23.234], [5.482, 8.036, 18.179], [8.896, 6.919, 22.135], [5.393, 1.668, 22.132], [3.643, 5.275, 19.594], [5.394, 6.917, 22.136], [3.401, 10.41, 15.211], [7.112, 5.301, 19.515], [7.171, 9.162, 17.968], [8.916, 2.733, 18.054], [0.169, 3.954, 17.92], [1.893, 10.798, 23.604], [8.97, 1.404, 20.005], [0.149, 5.511, 21.656], [3.525, 6.518, 17.796], [0.145, 9.506, 23.235], [1.894, 6.918, 22.14], [0.141, 10.76, 21.651], [1.868, 1.414, 19.928], [8.479, 2.976, 16.099], [3.642, 10.755, 21.648], [0.145, 4.254, 23.237], [7.146, 2.781, 21.845], [1.892, 3.104, 23.66], [4.699, 3.613, 14.614], [8.848, 7.902, 18.298], [5.338, 4.114, 19.801], [8.843, 6.632, 19.999], [8.896, 8.355, 23.662], [10.599, 1.45, 17.97], [5.394, 10.796, 23.605], [7.208, 10.496, 19.563], [0.146, 8.036, 21.845], [8.831, 4.15, 19.602], [5.328, 6.694, 19.861], [8.892, 10.797, 23.609], [3.609, 10.497, 19.506], [8.896, 1.668, 22.134], [3.645, 9.504, 23.233], [10.603, 10.643, 19.526], [1.894, 8.358, 23.663], [5.289, 1.014, 13.288], [6.968, 4.404, 11.958], [7.146, 10.754, 21.649], [3.644, 8.03, 21.847], [5.373, 9.402, 19.678], [5.498, 5.463, 16.381], [0.15, 6.749, 18.198], [5.439, 2.552, 18.429], [0.144, 2.788, 21.842], [1.774, 2.676, 18.162], [7.201, 1.464, 18.253], [7.146, 8.03, 21.846], [8.892, 5.546, 23.606], [1.848, 7.946, 18.334], [1.813, 9.392, 19.715], [7.776, 5.34, 14.645], [5.395, 3.104, 23.659], [3.641, 5.503, 21.653], [0.115, 5.235, 19.51], [6.987, 3.961, 17.897], [7.142, 5.504, 21.651], [3.644, 2.781, 21.845], [5.392, 5.545, 23.609], [3.643, 4.252, 23.236], [8.896, 3.105, 23.662], [1.892, 1.67, 22.131], [5.357, 1.343, 20.042], [5.395, 8.355, 23.66], [7.145, 4.252, 23.234], [1.894, 5.547, 23.616], [5.62, 2.208, 16.388], [0.136, 9.307, 17.754], [3.388, 8.526, 15.245], [3.85, 1.845, 15.448], [2.21, 5.925, 12.781], [7.021, 7.249, 15.242], [3.734, 4.063, 17.71], [9.215, 7.996, 16.17], [3.685, 1.425, 18.054], [8.976, 9.357, 19.728], [6.205, 2.773, 12.815], [2.181, 2.553, 16.203], [3.014, 5.598, 15.373], [4.29, 4.409, 12.146], [1.528, 8.182, 16.1], [3.595, 9.039, 17.908], [9.298, 4.858, 13.425], [2.995, 4.344, 13.657], [1.048, 1.057, 14.299], [6.73, 3.874, 15.831]]}, "run_times": ["melt and quench of 2 cells with the learned potential PET-MAD, 64 runs (164 atoms): 2,432 to 6,068 s each on 4 vCPUs (AMD EPYC, Intel Xeon).", "r²SCAN relaxation, 117 runs (164 atoms): 139 to 2,108 s each on 16 vCPUs (AMD EPYC, Intel Xeon).", "HSE06 single point, 2 runs (164 atoms): 415 to 482 s each on 16 vCPUs (AMD EPYC)."]}